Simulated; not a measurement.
{"formula": "HgB4O7", "space_group": "Pmn2_1", "property": "second-order optical susceptibility", "method": {"name": "r²SCAN perturbation theory to third order, for the electrons at low frequency with the ions held", "program": "The DFT code, with our own scripts for the figures over directions", "known_error": "In our tests on 17 crystals with gaps over 1.5 eV in r²SCAN, a main entry was typically 15% from the one measured with infrared light and at worst 3 times it, in NaNO₂, and small entries were far rougher."}, "notes": ["The response has local fields but no excitons, and keeps r²SCAN's own gap, which is about 2.4 eV on its k-mesh, though a mesh can miss the band edges.", "d is half of χ⁽²⁾, in Voigt's notation with x, y and z along a, b and c. Symmetry, and Kleinman's at low frequency, gives the entries that aren't listed, and all change sign in the inverted crystal.", "A powder's d is Kurtz and Perry's root mean square over orientations, which ignores phase matching. The largest d is a size, without its sign.", "Miller's ratio is the powder's d over the cube of the mean linear susceptibility.", "The tests that give the known error had no compound of Hg.", "The values leave out spin–orbit coupling.", "The remaining notes are on the crystal's structure and ground state.", "The measured crystal that matches it was made under high pressure, and may be only metastable at normal pressure.", "A real form can lie above another if it is made at high pressure or temperature. DFT can also misrank two forms, as r²SCAN puts rutile above anatase, and hcp Co above bcc.", "The gap in r²SCAN is typically 20 to 30% too narrow, by our tests."], "structure": {"cell": {"a": 10.678, "b": 4.39, "c": 4.193}, "sites": [["Hg", "2a", 0, 0.1805, 0], ["B", "4b", 0.1204, 0.6734, 0.4933], ["B", "4b", 0.249, 0.8258, 0.9717], ["O", "2a", 0, 0.7742, 0.3846], ["O", "4b", 0.1343, 0.7287, 0.8321], ["O", "4b", 0.1398, 0.3535, 0.4192], ["O", "4b", 0.2227, 0.8646, 0.3283]], "relaxed_in": "r²SCAN", "starting_structure": "a measured one from the Crystallography Open Database"}, "values": {"powder_d_pm_per_V": 5.47, "largest_d_with_pump_and_harmonic_polarised_alike_pm_per_V": 7.09, "light_polarised_for_that_d": "at θ = 59° from z and φ = 90° from x", "d_pm_per_V": {"d32": -6.85, "d33": 5.0, "d31": -4.6}, "refractive_indices_for_light_polarised": {"along a": 1.982, "along b": 2.005, "along c": 1.996}, "miller_ratio_pm_per_V": 0.207}, "ground_state": {"method": "r²SCAN", "program": "dft", "energy_above_hull_meV_per_atom": 34, "magnetic_order": "none"}, "notes_on_the_results": {"notes": ["The remaining notes are on the crystal's structure and ground state.", "The crystal lies 34 meV per atom above another structure of this formula, one from the Materials Project in space group Pbca."]}, "run_times": {"this_property": ["r²SCAN DFPT Raman tensors and χ⁽²⁾ with their ground state (24 atoms, 108 k-points, further k-points of its own for the field's response): 5.3 min on 16 vCPUs (Intel Xeon)."]}}